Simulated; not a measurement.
{"formula": "ScAsS3", "space_group": "Pnma", "property": "effective masses", "method": {"name": "r²SCAN+rVV10 without spin–orbit coupling or phonons, as the bare bands' conductivity masses, averaged over each edge's carriers at 300 K", "program": "The DFT code and BoltzTraP2 26.3.1", "known_error": "In our tests against HSE06 with spin–orbit coupling, r²SCAN's mean masses were 8% off for the electrons of 12 semiconductors and 13% off for the holes of nine, which were mostly too light."}, "notes": ["A carrier's mass is the harmonic mean over directions.", "The distance to the next band is the least at one k-point, among the states within 0.1 eV of the edge.", "Coordinates of k are in the reciprocal axes of the conventional cell."], "caution": "The crystal's structure or ground state is in some doubt; see the notes after the results.", "structure": {"cell": {"a": 9.532, "b": 3.614, "c": 12.888}, "sites": [["Sc", "4c", 0.1503, 0.25, 0.0364], ["As", "4c", 0.0607, 0.25, 0.639], ["S", "4c", 0.1624, 0.25, 0.478], ["S", "4c", 0.304, 0.25, 0.2062], ["S", "4c", 0.4926, 0.25, 0.6183]], "relaxed_in": "r²SCAN+rVV10", "starting_structure": "a calculated one from the Alexandria database"}, "values": {"electron_mass_mₑ": 0.53, "electron_masses_by_direction_mₑ": {"along b": 0.18, "along c": 8.3, "along a": 16}, "electron_density_of_states_mass_mₑ": 2.2, "effective_density_of_conduction_states_at_300_K_per_cm3": 8e+19, "conduction_bottom_at": "Γ", "distance_to_the_next_conduction_band_eV": 0.0, "hole_mass_mₑ": 1.2, "hole_masses_by_direction_mₑ": {"along b": 0.91, "along a": 1.1, "along c": 1.6}, "hole_density_of_states_mass_mₑ": 1.8, "effective_density_of_valence_states_at_300_K_per_cm3": 6.1e+19, "valence_top_at": "near k = (0, 0, 0.44)", "distance_to_the_next_valence_band_eV": 0.0}, "ground_state": {"method": "r²SCAN+rVV10", "program": "dft", "energy_above_hull_meV_per_atom": 48, "magnetic_order": "none"}, "notes_on_the_results": {"notes": ["The remaining notes are on the crystal's structure and ground state.", "At its size, the gap in r²SCAN+rVV10 is typically 20 to 40% too narrow, by our tests, and can be under half the real one."]}, "run_times": {"this_property": ["r²SCAN+rVV10 single point with band energies, 6 runs (20 atoms, 20 k-points): from 10 s (bands at 36 k-points) to 75 s (bands at 320 k-points) on 16 vCPUs, summing to 3.3 min.", "r²SCAN+rVV10 single point with band energies (20 atoms, 20 k-points, bands at 1 k-point): 21 s on 4 vCPUs (Intel Xeon).", "BoltzTraP2, band interpolation and Boltzmann transport (20 atoms, 7 bands, 582 irreducible k-points): 20 s on 4 vCPUs (AMD EPYC).", "Together these used 55 vCPU-minutes."]}}